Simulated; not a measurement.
{"formula": "La2Ag3Zn4In", "space_group": "P-4m2", "property": "relaxed structure and formation energy", "method": {"name": "r²SCAN", "program": "dft", "known_error": "On alloys and other crystals with few anions or none in our tests, it missed measured formation enthalpies by 0.05 eV per atom and volumes by 1.5% on average. Its competing phases and elements may have used any of our builds. Put on one zero, their energies agreed within 0.13 meV per atom in nine of ten, but about one magnetic run in fifty ended in another state."}, "notes": ["A learned potential took the relaxation's first steps, and DFT finished it. No distortion of lower symmetry was looked for, except any that an order of spins or orbitals brings, so the crystal may be unstable against one.", "The hull is built from a list of measured and predicted phases of these elements, in the same method. Most of those were relaxed by a learned potential and then loosely by DFT, which in a few left the potential's cell as it was.", "In our tests the cohesive energies of 22 transition metals missed by 0.4 eV per atom on average, and a compound carries its elements' errors in proportion.", "The states at the Fermi level are averaged over about 0.1 eV.", "A label such as Ag1 counts that element's sites, in the structure's order.", "The formation energy is relative to double hcp La, fcc Ag, hcp Zn and tetragonal In.", "Our list of phases has no other structure of this formula, so none was compared."], "values": {"formation_energy_eV_per_atom": -0.308, "energy_above_hull_meV_per_atom": 54, "cohesive_energy_eV_per_atom": 2.78, "band_gap_eV": 0.0, "states_at_fermi_level_per_eV_per_atom": 0.73, "unenhanced_sommerfeld_coefficient_mJ_per_K2_per_mol_of_atoms": 1.71, "density_g_per_cm3": 7.58, "volume_Å3_per_atom": 21.43, "magnetic_order": "none", "dimensions_of_bonding": 3, "is_polar": false, "nearest_neighbours_Å": {"Ag–Zn": 2.56, "Zn–In": 2.7, "La–Ag": 3.36}, "neighbours": {"La": "6 Ag (4 at 3.36 and 2 at 3.60 Å), 8 Zn (4 at 3.36 and 4 at 3.48 Å) and 2 In at 3.60 Å", "Ag1": "4 Zn at 2.70 Å, 4 In at 3.11 Å and 4 La at 3.60 Å [distorted cuboctahedron]", "Ag2": "5 Zn (1 at 2.56 and 4 at 2.62 Å) and 4 La at 3.36 Å", "Zn1 and Zn2": "4 Ag at 2.62 Å, 4 Zn at 3.11 Å and 4 La at 3.48 Å [distorted cuboctahedron]", "Zn3": "3 Ag (1 at 2.56 and 2 at 2.70 Å), 2 In at 2.70 Å and 4 La at 3.36 Å", "In": "4 Zn at 2.70 Å, 4 Ag at 3.11 Å and 4 La at 3.60 Å [distorted cuboctahedron]"}, "lowest_mixture_of_other_formulas": [{"formula": "LaAg2Zn3", "space_group": "P6/mmm", "share_of_atoms": 0.8, "formation_energy_eV_per_atom": -0.294, "structure_is_from": "OQMD"}, {"formula": "La2AgIn3", "space_group": "P3m1", "share_of_atoms": 0.2, "formation_energy_eV_per_atom": -0.631, "structure_is_from": "our own calculations"}], "energy_above_that_mixture_meV_per_atom": 54}, "structure": {"cell": {"a": 4.397, "c": 11.087}, "sites": [["La", "2g", 0, 0.5, 0.2569], ["Ag", "1a", 0, 0, 0], ["Ag", "2g", 0, 0.5, 0.6278], ["Zn", "1c", 0.5, 0.5, 0.5], ["Zn", "1d", 0, 0, 0.5], ["Zn", "2g", 0, 0.5, 0.8585], ["In", "1b", 0.5, 0.5, 0]], "relaxed_in": "r²SCAN", "before_relaxation": {"source": "a calculated one from the Alexandria database", "space_group": "P-4m2", "cell": {"a": 4.335, "c": 11.671}, "sites": [["La", "2g", 0, 0.5, 0.254], ["Ag", "1a", 0, 0, 0], ["Ag", "2g", 0, 0.5, 0.6345], ["Zn", "1c", 0.5, 0.5, 0.5], ["Zn", "1d", 0, 0, 0.5], ["Zn", "2g", 0, 0.5, 0.856], ["In", "1b", 0.5, 0.5, 0]]}}, "notes_on_the_results": {"notes": ["No lower state came from starting with parallel or opposed spins. The first, coarse run had moments, which died in the relaxation."]}, "run_times": {"relaxation_and_ground_state": ["The learned potential PET-MAD, first guess at the structure, which DFT may not use (10 atoms): 12 s on 4 vCPUs (AMD EPYC).", "r²SCAN single point, 9 runs: from 12 s (10 atoms, 144 k-points, light settings) to 49 s (20 atoms, 72 k-points, spin-polarised, light settings) on 4 vCPUs (AMD EPYC), summing to 4.1 min.", "r²SCAN single point, 2 runs (20 atoms, 72 k-points, spin-polarised, light settings): 20 to 22 s each on 16 vCPUs (AMD EPYC).", "r²SCAN relaxation, 2 runs (10 atoms, 196 k-points, spin-polarised, 6 steps): 29 to 31 s each on 16 vCPUs (AMD EPYC).", "r²SCAN single point with band energies (10 atoms, 200 k-points, bands at 121 k-points): 16 s on 16 vCPUs (AMD EPYC).", "Together these used 49 vCPU-minutes."]}}